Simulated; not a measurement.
{"formula": "Rb7NaZn2O6", "space_group": "P-1", "property": "electric field gradients and quadrupole couplings", "method": {"name": "r²SCAN", "program": "dft", "known_error": "In our tests on 74 crystals, 83 quadrupole couplings of various elements lay typically 10% from the measured ones, and within 25% four times in five, though small ones can be far off."}, "notes": ["The gradients are for atoms at rest. Vzz is the tensor's principal value of largest size. A coupling is the size of eQVzz/h, for the isotope's tabulated quadrupole moment Q (Stone, IAEA, INDC(NDS)-0833, 2021). A site's number counts its element's sites in the structure's order.", "The remaining notes are on the crystal's structure and ground state.", "The gap of an oxide of Zn, Cd, In or tetravalent Sn in r²SCAN is often half the real one."], "caution": "Some of these results are doubtful; see the notes after them.", "structure": {"cell": {"a": 7.088, "b": 9.402, "c": 11.204, "alpha": 105.83, "beta": 91.97, "gamma": 108.87}, "sites": [["Rb", "2i", 0.0137, 0.3774, 0.3149], ["Rb", "2i", 0.0264, 0.0173, 0.3162], ["Rb", "2i", 0.0634, 0.8391, 0.022], ["Rb", "2i", 0.2854, 0.563, 0.0896], ["Rb", "2i", 0.4517, 0.1651, 0.5972], ["Rb", "2i", 0.4653, 0.9839, 0.8141], ["Rb", "2i", 0.473, 0.6346, 0.6313], ["Na", "2i", 0.1966, 0.3869, 0.7834], ["Zn", "2i", 0.0814, 0.7533, 0.438], ["Zn", "2i", 0.4115, 0.2528, 0.0584], ["O", "2i", 0.1537, 0.7461, 0.2748], ["O", "2i", 0.1986, 0.3272, 0.5531], ["O", "2i", 0.2224, 0.1778, 0.162], ["O", "2i", 0.2715, 0.8364, 0.5831], ["O", "2i", 0.3099, 0.6723, 0.8786], ["O", "2i", 0.3189, 0.2479, 0.8946]], "relaxed_in": "r²SCAN", "starting_structure": "a calculated one from the Materials Project"}, "values": {"sites": {"Rb1": {"Vzz_1e21_V_per_m2": -3.78, "asymmetry": 0.73, "isotope": "87Rb", "quadrupole_coupling_size_MHz": 12.2, "highest_NQR_line_MHz": 6.62}, "Rb2": {"Vzz_1e21_V_per_m2": -5.7, "asymmetry": 0.94, "isotope": "87Rb", "quadrupole_coupling_size_MHz": 18.4, "highest_NQR_line_MHz": 10.5}, "Rb3": {"Vzz_1e21_V_per_m2": -4.85, "asymmetry": 0.88, "isotope": "87Rb", "quadrupole_coupling_size_MHz": 15.7, "highest_NQR_line_MHz": 8.78}, "Rb4": {"Vzz_1e21_V_per_m2": -8.09, "asymmetry": 0.52, "isotope": "87Rb", "quadrupole_coupling_size_MHz": 26.1, "highest_NQR_line_MHz": 13.6}, "Rb5": {"Vzz_1e21_V_per_m2": -7.37, "asymmetry": 0.47, "isotope": "87Rb", "quadrupole_coupling_size_MHz": 23.8, "highest_NQR_line_MHz": 12.3}, "Rb6": {"Vzz_1e21_V_per_m2": -5.9, "asymmetry": 0.95, "isotope": "87Rb", "quadrupole_coupling_size_MHz": 19.1, "highest_NQR_line_MHz": 10.9}, "Rb7": {"Vzz_1e21_V_per_m2": -5.53, "asymmetry": 0.5, "isotope": "87Rb", "quadrupole_coupling_size_MHz": 17.9, "highest_NQR_line_MHz": 9.29}, "Na": {"Vzz_1e21_V_per_m2": 1.24, "asymmetry": 0.36, "Vzz_axis": "at 85° to its shortest bond (to O)", "isotope": "23Na", "quadrupole_coupling_size_MHz": 3.11, "highest_NQR_line_MHz": 1.59}, "Zn1": {"Vzz_1e21_V_per_m2": 20.9, "asymmetry": 0.05, "isotope": "67Zn", "quadrupole_coupling_size_MHz": 61.7, "highest_NQR_line_MHz": 18.5}, "Zn2": {"Vzz_1e21_V_per_m2": 20.8, "asymmetry": 0.01, "isotope": "67Zn", "quadrupole_coupling_size_MHz": 61.3, "highest_NQR_line_MHz": 18.4}, "O1": {"Vzz_1e21_V_per_m2": 5.31, "asymmetry": 0.59, "isotope": "17O", "quadrupole_coupling_size_MHz": 3.29, "highest_NQR_line_MHz": 0.931}, "O2": {"Vzz_1e21_V_per_m2": 4.54, "asymmetry": 0.43, "isotope": "17O", "quadrupole_coupling_size_MHz": 2.81, "highest_NQR_line_MHz": 0.815}, "O3": {"Vzz_1e21_V_per_m2": 5.1, "asymmetry": 0.97, "isotope": "17O", "quadrupole_coupling_size_MHz": 3.16, "highest_NQR_line_MHz": 0.839}, "O4": {"Vzz_1e21_V_per_m2": 5.3, "asymmetry": 0.56, "isotope": "17O", "quadrupole_coupling_size_MHz": 3.28, "highest_NQR_line_MHz": 0.933}, "O5": {"Vzz_1e21_V_per_m2": 5.36, "asymmetry": 0.84, "isotope": "17O", "quadrupole_coupling_size_MHz": 3.32, "highest_NQR_line_MHz": 0.901}, "O6": {"Vzz_1e21_V_per_m2": 5.95, "asymmetry": 0.65, "isotope": "17O", "quadrupole_coupling_size_MHz": 3.68, "highest_NQR_line_MHz": 1.03}}}, "ground_state": {"method": "r²SCAN", "program": "dft", "energy_above_hull_meV_per_atom": 1, "magnetic_order": "none"}, "notes_on_the_results": {"notes": ["Where the asymmetry is near 1, Vzz's sign and axis say little."]}, "run_times": {"this_property": ["r²SCAN single point with electric field gradients (32 atoms, 72 k-points): 30 s on 16 vCPUs (AMD EPYC)."]}}